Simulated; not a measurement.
{"formula": "CoFe2O4", "space_group": "Imma", "property": "the elastic constants, and the bulk, shear and Young's moduli", "method": {"name": "small strains, starting from the crystal as relaxed in vdW-DF2", "program": "VASP 6.6.1", "run_in": "vdW-DF2", "as_run": ["VASP strained the relaxed crystal, in vdW-DF2."], "by_quantity": ["elastic constant C₁₁, elastic constant C₁₂, elastic constant C₁₃, elastic constant C₃₃, elastic constant C₄₄, elastic constant C₆₆: vdW-DF2; in the model cell's axes, which needn't be the real crystal's"], "in_general": "The cell is strained slightly along each independent direction, its atoms are relaxed, and the elastic constants are read from the stresses, in the ground state's own method and magnetic order. The moduli are Hill's means for a dense polycrystal at 0 K. They say how a perfect crystal gives at first, and nothing of when it yields or breaks. Our DFT code, VASP or ABINIT gives the forces and stresses, and our own scripts fit the constants to them. Outside our DFT code they also relax the atoms, and they correct VASP's stress for its cutoff.", "caveats": ["The ground state's runs didn't search the filling of the open d or f shell, so a state of lower energy, perhaps with a gap, may have been missed.", "The real crystal is a cubic spinel that is mostly inverse, with Co and Fe mixed on the octahedral sites. This is an ordered model of the wholly inverse one, in Imma, whose a and b axes lie at 45° to the cube's."]}, "notes": ["VASP strained the relaxed crystal, in vdW-DF2."], "values": {"bulk_modulus_in_GPa": 163, "shear_modulus_in_GPa": 55, "Young's_modulus_in_GPa": 149}, "structure": {"cell": {"a": 5.926, "b": 6.013, "c": 8.45}, "sites": [["Co", "4a", 0, 0, 0], ["Fe", "4c", 0.25, 0.25, 0.25], ["Fe", "4e", 0, 0.25, 0.6283], ["O", "8h", 0, 0.008, 0.2413], ["O", "8i", 0.2264, 0.25, 0.008]], "relaxed_in": "vdW-DF2", "starting_structure": "a guess, made by putting its elements into the structure of NiFe2O4 from the Materials Project"}, "notes_on_the_results": {"notes": ["Elastic constants in GPa (atoms relaxed under strains of about 2%, x along a and y in the plane of a and b): C₁₁ = 237, C₁₂ = 106, C₁₃ = 126, C₂₂ = 261, C₂₃ = 143, C₃₃ = 222, C₄₄ = 60.7, C₅₅ = 62.6, C₆₆ = 43.2.", "A polycrystal, by Hill's mean: bulk modulus 163 GPa, shear modulus 55.1 GPa, Young's modulus 149 GPa, Poisson's ratio 0.35."]}, "run_times": {"this_calculation": ["The learned potential PET-OMat, finite-difference Hessian to precondition DFT's relaxation, 7 runs (14 atoms): 11 to 12 s each on 4 vCPUs (AMD EPYC), summing to 79 s.", "VASP, vdW-DF2 relaxation in a fixed cell for the elastic constants, 7 runs (14 atoms, 10×10×10 k-mesh, spin-polarised): from 42 min (2 steps) to 6.2 h (8 steps) on 16 vCPUs, summing to 20 h.", "Together these used 320 vCPU-hours."]}}